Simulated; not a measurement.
{"film": "amorphous InGaZnO₄ of low density (4.75 g/cm³)", "defect": "one added H", "method": "Plane-wave PAW DFT in VASP 6.6.1, with the potentials In_d, Ga_d_GW, Zn, O and H, at 450 eV, in a periodic amorphous cell of about 72 metal atoms, made self-consistent at the one k-point (¼, ¼, ¼). Each run begins with a rough one in PBEsol, which in a charged cell gives a BRMIX warning, as it starts from neutral atoms. Every run is a single point at a structure that r²SCAN relaxed in our DFT code, in a cell that a learned potential had quenched. A defect's structure is a minimum from a search about one site. It needn't be the lowest there, nor its charge the stable one. The cell has one defect for about 100 O, and a uniform background cancels any charge. Its O are matched to the perfect film's by the least movement, which also names any vacant site, and a distance from the defect is from the nearest of that site and its H. r²SCAN and LAK are meta-GGAs, and HSE06 is a screened hybrid. A shift is a core electron's binding energy, as XPS sees it, less its element's mean in the perfect cell. An initial-state shift has no hole, and is that of the depth of r²SCAN's 1s level, for the metals too. A shift with the hole comes from the cost in total energy of taking an electron from one atom's O 1s, In 3d, Ga 2p or Zn 2p shell and out of the cell, while the valence electrons relax, without spin, and the atoms and the other core electrons are held. That cost less the 1s level's depth is set against its mean over eight O, or two atoms of that metal, drawn at random from the perfect cell, and the difference is added to the initial-state shift. A defect's cell is aligned with the perfect one on the levels of the half of the atoms that lie furthest from the defect. The atoms described are any hydroxyl's O, the nearest metal to any H on metal and, where electrons are trapped, the nearby metal or pair of metals whose spheres gain most s electrons in r²SCAN. Beside an H, those must also match the metals that hold the electrons in our DFT code. If that leaves no O or no metal, the most changed one is added, which is that within 4 Å whose 1s level the defect moves most, up or down. In, Ga and Zn count as bonded to O within 2.65, 2.35 and 2.5 Å, and to H within 2.45, 2.2 and 2.25, and H to O within 1.3.", "film's_making": "The film is modelled by 8 cubic, periodic and stoichiometric cells of 168 atoms, with no surface and no hydrogen of their own. A learned potential cooled each from a melt, at 10 K/ps from 1,900 to 700 K, in a swollen box that it then released, which left it less dense, with wider voids. r²SCAN relaxed the cells to zero pressure, though a cube keeps a shear stress of about 1 GPa, and aged them: it put a vacancy (neutral, and +2) or a proton at each O, or a hydride beside each metal atom, relaxed, undid that and relaxed again, and kept any form that was over 0.04 eV lower with no O–O or metal–metal bond. A wider search can still find lower ones. A sputtered or ALD film isn't made so, and its structure may differ.", "known_errors": "An initial-state shift can have the wrong sign beside a defect: in our first 450 or so defects, r²SCAN's hole added 0.4 to 1.0 eV at a hydroxyl, and took 0.3 to 1.0 eV from a metal with trapped electrons, 0.2 ± 0.1 from a hydride's metal and 0.1 ± 0.2 from an O beside a vacancy. Beside a charged defect that was alone, with no free carriers, the shifts would be roughly 0.2 eV higher for each positive charge and lower for each negative one, which can be 100% of them, and that isn't added. The few drawn atoms leave the zero of the shifts with a hole unsure by about 0.04 eV, or 8% of a shift of 0.5 eV. In five defects' cells, a cutoff of 600 eV or four k-points moved r²SCAN's shifts by at most 0.01 eV, or 2% of their mean size. Between gases, such shifts were within about 5% of those of PySCF with all electrons, though each metal had only two or three gases. No larger cell was tried, and no second code has repeated a film.", "lab_check": "Against hydroxyls' measured O 1s shifts in eight crystalline hydroxides and oxyhydroxides, r²SCAN's were 14% (0.16 eV) off on average, mostly too small, which passes our bar of 25%. LAK's and HSE06's were 12% off. In amorphous InGaZnO₄, ZnGa₂O₄ and ZnAl₂O₄, seven separations of O 1s from a metal's line, less the same in that metal's own oxide, were 92% (0.23 eV) off in r²SCAN, which misses that bar, though the sources themselves scatter by 0.1 to 0.3 eV. The shifts of metal–metal bonds in GaSe and InSe had the right sign and were 33% too small, but are too few for a test. No shift at a vacancy or a hydride was checked.", "series": "XPS shifts: added H atoms in amorphous InGaZnO₄ of low density (4.75 g/cm³)", "cell": {"name": "cell 4, site 149, from a search of the whole cell", "atoms_with_no_defect": "In24 Ga24 Zn24 O96", "side_Å": 13.71, "film's_density_g/cm³": 4.75}, "charge": "−1", "hydrogen_is": "a hydroxyl", "atoms_within_4_Å_of_the_defect_or_described_below,_by_their_numbers_in_this_cell,_xyz_in_Å": "H 168: 0.00 0.00 0.00; O 73: 0.30 0.07 -0.92; O 143: -0.06 -0.30 2.20; O 98: 0.24 2.20 0.89; In 7: 0.31 2.10 -1.29; Zn 70: -0.44 -0.74 -2.51; Zn 61: 0.31 -2.08 1.76; O 142: -0.39 -2.59 -2.07; O 149: 1.25 -3.11 0.48; O 151: -2.48 1.87 1.55; In 14: -1.97 0.30 2.95; Ga 39: -1.29 3.18 0.96; In 2: 2.12 2.92 1.13; O 95: 2.10 3.03 -1.01; O 90: -1.33 3.48 -0.88; Ga 35: 0.79 -3.62 -1.22; In 10: 1.51 0.03 3.64; O 138: -2.23 -0.49 -3.23; O 106: 0.78 -0.09 -3.90", "about_this_form": ["Unlike most, this form came from a search of the whole cell, and its H lies within 3.5 Å of the site.", "Its H is bonded as at charge +1, and metals nearby trap the two further electrons. Except in Ga-rich films with no In, such forms nearly always lie over their site's form at +1 in HSE06, even with the Fermi level at the conduction edge."], "atoms": [{"line": "O 1s of atom 73", "is": "a hydroxyl's O", "neighbours_(and_how_many_O_each_metal_has)": "Zn at 1.93 Å (4 O), In at 2.06 Å (5 O); H at 0.972 Å", "from_the_defect_Å": 0.97, "in_the_perfect_film": "Zn at 1.91 Å (4 O), In at 2.05 Å (5 O), In at 2.07 Å (5 O)", "moved_from_there_Å": 1.01, "initial-state_shift_in_r²SCAN_eV": 0.27, "of_which_the_change_from_the_perfect_film_eV": 0.69, "shift_with_the_hole_eV": {"r²SCAN": 1.04, "LAK": 1.12, "HSE06": 1.04}}, {"line": "In 3d of atom 14", "is": "a metal with a share of the trapped electrons", "neighbours": "O at 2.14, 2.16 and 2.18 Å; nearest metal In at 2.96 Å", "from_the_defect_Å": 3.56, "in_the_perfect_film": "O at 2.03, 2.07, 2.08, 2.19 and 2.38 Å; nearest metal Ga at 3.09 Å", "moved_from_there_Å": 1.83, "s_electrons_gained_in_r²SCAN": 0.17, "initial-state_shift_in_r²SCAN_eV": 0.23, "of_which_the_change_from_the_perfect_film_eV": 0.32, "shift_with_the_hole_eV": {"r²SCAN": -0.38, "LAK": -0.35, "HSE06": -0.41}}], "other_atoms_within_4_Å": {"columns": "the atom (and its neighbours), its distance from the defect in Å, its initial-state shift in r²SCAN, and the change in that from the perfect film, in eV", "rows": ["O 143 (In2Zn) 2.22 -0.41 -0.13", "O 98 (In2Ga, was In3Ga) 2.39 -0.76 -0.42", "In 7 (5 O) 2.48 -0.34 -0.04", "Zn 70 (4 O) 2.66 -0.62 -0.01", "Zn 61 (4 O) 2.75 0.31 -0.11", "O 142 (GaZn2) 3.34 -0.27 -0.01", "O 149 (InGaZn) 3.38 0.55 -0.07", "O 151 (InGa2) 3.47 0.34 0.01", "Ga 39 (4 O) 3.56 -0.04 -0.10", "In 2 (5 O) 3.78 -0.59 -0.17", "O 95 (In2Zn) 3.82 -0.45 -0.14", "O 90 (InGa2) 3.83 -0.18 -0.04", "Ga 35 (4 O) 3.90 0.23 -0.03", "In 10 (5 O) 3.94 -0.40 -0.13", "O 138 (GaZn2) 3.96 -0.38 -0.06", "O 106 (GaZn2) 3.98 -0.19 -0.17"]}, "initial-state_shifts_in_r²SCAN_of_the_cell's_95_O_other_than_a_hydroxyl's": {"mean_change_from_the_perfect_film_of_the_9_within_4_Å_eV": -0.11, "greatest_eV": {"here": 0.94, "at_the_same_sites_in_the_perfect_film": 0.94}, "number_over_+0.8_eV": {"here": 2, "at_the_same_sites_in_the_perfect_film": 2}}, "rough_addition_to_the_shifts_beside_the_defect_if_it_were_alone,_with_no_background_or_free_carriers,_as_a_point_charge_in_the_film's_calculated_static_permittivity_eV": -0.31, "mean_seconds_for_one_hole_on_16_vCPUs,_with_the_last_two_starting_from_r²SCAN's_orbitals": {"the start in PBEsol": 265, "r²SCAN": 393, "LAK": 518, "HSE06": 2395}, "run_times": ["r²SCAN ground state, with core levels and field gradients, in VASP, 2 runs (168 to 169 atoms): 566 to 1,059 s each on 16 vCPUs (AMD EPYC, Intel Xeon).", "single points with a core hole in r²SCAN, then LAK, then HSE06, in VASP, 2 runs (169 atoms): 3,465 to 3,681 s each on 16 vCPUs (AMD EPYC, Intel Xeon).", "LAK ground state, with core levels and field gradients, in VASP (169 atoms): 852 s on 16 vCPUs (AMD EPYC).", "HSE06 ground state, with core levels and field gradients, in VASP (169 atoms): 2,822 s on 16 vCPUs (Intel Xeon)."]}